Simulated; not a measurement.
{"formula": "K3Ce2ScSe6", "space_group": "C2/m", "property": "band gap", "method": {"name": "HSE06, without phonons or spin–orbit coupling", "program": "dft", "known_error": "We have no test on such magnets, and in our tests on 44 magnetic insulators of 3d metals HSE06 missed the measured gap by 0.7 eV on average."}, "notes": ["Coordinates of k are in the reciprocal axes of the conventional cell.", "The remaining notes are on the crystal's structure and ground state.", "r²SCAN leaves the 4f electron of trivalent Ce at the Fermi level, which can make an insulator a metal. A partly filled 4f shell has several states in r²SCAN, and a calculation can end in one that is up to 0.1 eV per atom above the lowest.", "r²SCAN+rVV10 can choose the wrong magnetic order, or give one to a crystal that really has none."], "caution": "The crystal's structure or ground state is in some doubt; see the notes after the results.", "structure": {"cell": {"a": 7.346, "b": 12.726, "c": 7.926, "beta": 108.08}, "sites": [["K", "2a", 0, 0, 0], ["K", "4g", 0, 0.3296, 0], ["Ce", "4h", 0, 0.1662, 0.5], ["Sc", "2d", 0, 0.5, 0.5], ["Se", "4i", 0.2573, 0, 0.7082], ["Se", "8j", 0.2256, 0.3435, 0.7075]], "relaxed_in": "r²SCAN+rVV10", "starting_structure": "a calculated one from the Alexandria database"}, "values": {"band_gap_eV": 2.78, "gap_type": "indirect", "valence_top_at": "Γ", "conduction_bottom_at": "zone-boundary point k = (0, 1, 0)", "least_direct_gap_eV": 3.06, "least_direct_gap_at": "zone-boundary point k = (0, 1, 0)"}, "ground_state": {"method": "r²SCAN+rVV10", "program": "dft", "energy_above_hull_meV_per_atom": 20, "band_gap_eV": 0.82, "magnetic_order": "antiferromagnetic", "kind_of_order_is_decided_in_this_method": false}, "notes_on_the_results": {"notes": ["The remaining notes are on the crystal's structure and ground state.", "The magnetic order is undecided, since the lowest states are too close to rank with confidence.", "The gap depends on the order: in r²SCAN+rVV10 and on the same k-points, another state, with a net moment of 2.0 μB per formula unit, has a gap that is 0.08 eV narrower."]}, "run_times": {"this_property": ["HSE06 single point with band energies (12 atoms, 3×3×3 k-mesh, bands at 5 k-points, spin-polarised): 8.1 min on 16 vCPUs (Intel Xeon)."]}}